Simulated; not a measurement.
{"formula": "YCr2S4", "space_group": "Imma", "property": "band gap", "method": {"name": "HSE06, without phonons or spin–orbit coupling", "program": "dft", "known_error": "In our tests on 44 magnetic insulators of 3d metals, HSE06 missed the measured gap, mostly an edge of absorption, by 0.7 eV on average, and was usually too wide."}, "notes": ["Whether the gap is direct is judged in the zone of the magnetic cell, which is twice as large as the crystal's primitive cell and folds its bands.", "HSE06 can open a false gap in a magnetic chalcogenide, pnictide or intermetallic compound of V, Cr, Fe, Co or Ni that is really a metal, or make a real gap far too wide: in one of our tests three times the measured one.", "The remaining notes are on the crystal's structure and ground state.", "r²SCAN can choose the wrong magnetic order, or give one to a crystal that really has none."], "caution": "The crystal's structure or ground state is in some doubt; see the notes after the results.", "structure": {"cell": {"a": 7.277, "b": 7.771, "c": 10.101}, "sites": [["Y", "4a", 0, 0, 0], ["Cr", "4b", 0, 0, 0.5], ["Cr", "4c", 0.25, 0.25, 0.25], ["S", "8h", 0, 0.0375, 0.2633], ["S", "8i", 0.2416, 0.25, 0.4929]], "relaxed_in": "r²SCAN", "starting_structure": "a calculated one from the Materials Project"}, "values": {"band_gap_eV": 1.67, "gap_type": "indirect", "least_direct_gap_eV": 1.96}, "ground_state": {"method": "r²SCAN", "program": "dft", "energy_above_hull_meV_per_atom": 54, "band_gap_eV": 0.32, "magnetic_order": "antiferromagnetic"}, "notes_on_the_results": {"notes": ["The remaining notes are on the crystal's structure and ground state.", "In its magnetic order, a distortion shifts atoms by up to 0.04 Å, which is averaged out in the structure that is given."]}, "run_times": {"this_property": ["HSE06 single point with band energies (28 atoms, 18 k-points, bands at 7 k-points, spin-polarised): 65 s on 32 vCPUs (Intel Xeon)."]}}